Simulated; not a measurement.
{"formula": "SnTeSe4", "space_group": "C2/m", "property": "band gap under pressure", "method": {"name": "r²SCAN+rVV10, from cells of slightly less and more volume with the shape and atoms relaxed, at 0 K", "program": "dft", "known_error": "In our tests of r²SCAN on nine mostly stiff crystals without moments, the gap's dE/d ln V was on average 1.0 eV from the measured one and its dE/dP 7 meV per GPa, though a soft crystal's error per GPa can be many times that."}, "notes": ["Its molecules, chains or layers are only weakly bound to one another, so the modulus, and any slope per GPa, is rough.", "The slopes leave out spin–orbit coupling, which can change them."], "caution": "Some of these results are doubtful; see the notes after them.", "structure": {"cell": {"a": 12.688, "b": 3.883, "c": 6.71, "beta": 100.12}, "sites": [["Sn", "2a", 0, 0, 0], ["Te", "2d", 0, 0.5, 0.5], ["Se", "4i", 0.1316, 0, 0.3676], ["Se", "4i", 0.3716, 0, 0.114]], "relaxed_in": "r²SCAN+rVV10", "starting_structure": "a calculated one from the Open Quantum Materials Database"}, "values": {"gap_slope_with_pressure_meV_per_GPa": -111, "gap_slope_with_log_volume_eV": 2.92, "least_direct_gap_slope_with_log_volume_eV": -0.47, "hydrostatic_bulk_modulus_GPa": 26.3}, "ground_state": {"method": "r²SCAN+rVV10", "program": "dft", "energy_above_hull_meV_per_atom": 15, "band_gap_eV": 0.2, "band_gap_with_spin_orbit_eV": 0.19, "magnetic_order": "none"}, "notes_on_the_results": {"notes": ["With 1% less and more volume (steps of 0.01 in ln V), and the shape and atoms relaxed, the pressure changes by +0.28 and −0.25 GPa, which is a bulk modulus of 26.3 GPa. Each 1% of volume changes a by 0.72%, b by 0.13% and c by 0.15%, and the angles too.", "The r²SCAN+rVV10 gap changes by −30 meV when squeezed and by +29 meV when stretched, so dE/d ln V is 2.92 eV and dE/dP is −111.1 meV per GPa.", "The least direct gap changes by +5 meV when squeezed and by −5 meV when stretched, so its dE/d ln V is −0.47 eV and its dE/dP is 17.9 meV per GPa.", "A slope of under 1 eV in the volume is within the method's error, so even its sign is unsure.", "The remaining notes are on the crystal's structure and ground state.", "The crystal's relaxation began in space group P-1 with 6 atoms in the primitive cell, and ended within 0.03 Å of the higher symmetry of space group C2/m.", "In r²SCAN+rVV10, a gap as narrow as this crystal's is often half the real one, or less."]}, "run_times": {"this_property": ["r²SCAN+rVV10 relaxation in a fixed cell, 9 runs (6 atoms, 264 k-points): from 11 s (1 step) to 34 s (3 steps) on 16 vCPUs, summing to 2.7 min.", "r²SCAN+rVV10 single point with band energies, 3 runs (6 atoms, 128 k-points): from 12 s to 14 s (both of those: bands at 432 k-points) on 16 vCPUs (AMD EPYC), summing to 39 s.", "Together these used 54 vCPU-minutes."]}}